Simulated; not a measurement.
{"material": "amorphous Al₁O₀.₃₃N₀.₇₈ on 4H-SiC", "family": "amorphous insulators on GaN and silicon carbide", "design": {"channel": "4H-SiC", "host": "Al", "guest": null, "share": 0.4, "nitrogen": 0.7}, "what": "one periodic stack of partly crystallised Al₁O₀.₃₃N₀.₇₈ and 4H-SiC(0001), with two interfaces", "formula": "Al63C120H24N55O24Si120", "method": "Quenched from the melt with the learned potential PET-MAD, and partly relaxed in r²SCAN with the channel's inner planes held. The barriers use this stack's line-up, HSE06 edges for the channel, and dielectric-dependent PBE0 edges for the vibrating glass. The channel is two mirrored halves, whose backs are capped with hydrogen and face each other across a gap.", "check_against_measurements": {"summary": "Barriers for holes were compared with 18 photoemission values from three groups, mostly of simple oxides on GaN. A change of insulator within one group's values was 0.63 eV off, against 1.03 eV for predicting no change, but among the metal oxides alone it was hardly better than predicting no change. Barriers for electrons failed the same check (1.6 eV off, no better than no change), and oxynitrides, the interface's own dipole and the other properties are unchecked.", "properties": {"barrier for holes": {"bar": "missed, with an error in a change of 0.63 eV, where 0.5 was allowed and predicting no change gives 1.03", "least_change_taken_as_resolved": "0.65 eV"}}, "failed": {"barrier for electrons": "an error in a change of 1.63 eV, against a bar of 0.50 and 1.60 for predicting no change"}}, "known_limit": "Against 12 measured cases on GaN and SiC, ten of this method's conduction edges were within about 0.8 eV, as often high as low. MgO's was about 3 eV too low, and that of an oxide of Al and Ti 1.5 eV too high. So a change in the barrier for electrons between insulators was no better than predicting none.", "caveats": ["By our own rule, a cell is partly crystallised if its cations' strongest Bragg peak is over half a perfect crystal's. Glassy ones have 0.15 to 0.4 of it, and some lie between.", "The hybrid's gaps of these glasses can miss those of real films by about 2 eV either way. Silica's is 9.9 eV against a measured 8.9 (Afanas'ev and Stesmans, 2000), and MgO's barriers on GaN are 2.3 eV for holes and 0.1 for electrons, against a measured 1.2 and 2.8 (Supardan and colleagues, 2019)."], "quench_ps": 13.8, "partly_crystallised": true, "strongest_bragg_peak_of_the_cations": 0.551, "barriers_ev": {"electrons": 1.039, "holes": 0.189}, "r2scan_gap_at_one_k_point_ev": 1.618, "largest_force_left_ev_angstrom": 0.085, "structure_from_learned_potential": {"lattice_angstrom": [[9.228, 5.328, 0.0], [-9.228, 5.328, 0.0], [0.0, 0.0, 45.366]], "sites_fractional": [["Si", 0.0017, 0.5044, 0.6021], ["Si", 0.1673, 0.8358, 0.6043], ["Si", 0.0019, 0.0, 0.6047], ["Si", 0.1646, 0.3339, 0.6043], ["Si", 0.3332, 0.6698, 0.6045], ["Si", 0.3371, 0.1734, 0.6059], ["Si", 0.4993, 0.5047, 0.6024], ["Si", 0.6675, 0.8398, 0.6046], ["Si", 0.5014, 0.0058, 0.605], ["Si", 0.6667, 0.3361, 0.6031], ["Si", 0.8365, 0.669, 0.6045], ["Si", 0.8327, 0.1719, 0.6021], ["C", 0.1696, 0.6715, 0.5895], ["C", 0.3349, 0.0051, 0.5912], ["C", 0.1683, 0.1683, 0.5911], ["C", 0.3316, 0.5025, 0.5901], ["C", 0.5009, 0.8375, 0.5911], ["C", 0.501, 0.3373, 0.5903], ["C", 0.6694, 0.6726, 0.5914], ["C", 0.8347, 0.0023, 0.5905], ["C", 0.6647, 0.1697, 0.5895], ["C", 0.8318, 0.5022, 0.5898], ["C", 0.0003, 0.8344, 0.5902], ["C", 0.0012, 0.3361, 0.5891], ["Si", 0.1677, 0.6677, 0.5483], ["Si", 0.3335, 0.001, 0.5491], ["Si", 0.167, 0.1667, 0.549], ["Si", 0.3322, 0.5002, 0.5485], ["Si", 0.5, 0.8342, 0.5488], ["Si", 0.4996, 0.3332, 0.5484], ["Si", 0.6676, 0.6683, 0.5488], ["Si", 0.8336, 1.0, 0.5486], ["Si", 0.6658, 0.1669, 0.5481], ["Si", 0.8328, 0.5004, 0.5482], ["Si", 0.0001, 0.8335, 0.5486], ["Si", 0.0006, 0.3337, 0.5481], ["C", 0.1667, 0.5, 0.5348], ["C", 0.3333, 0.8333, 0.5348], ["C", 0.1667, 1.0, 0.5348], ["C", 0.3333, 0.3333, 0.5348], ["C", 0.5, 0.6667, 0.5348], ["C", 0.5, 0.1667, 0.5348], ["C", 0.6667, 0.5, 0.5348], ["C", 0.8333, 0.8333, 0.5348], ["C", 0.6667, 1.0, 0.5348], ["C", 0.8333, 0.3333, 0.5348], ["C", 0.0, 0.6667, 0.5348], ["C", 0.0, 0.1667, 0.5348], ["Si", 0.1667, 0.5, 0.4931], ["Si", 0.3333, 0.8333, 0.4931], ["Si", 0.1667, 1.0, 0.4931], ["Si", 0.3333, 0.3333, 0.4931], ["Si", 0.5, 0.6667, 0.4931], ["Si", 0.5, 0.1667, 0.4931], ["Si", 0.6667, 0.5, 0.4931], ["Si", 0.8333, 0.8333, 0.4931], ["Si", 0.6667, 1.0, 0.4931], ["Si", 0.8333, 0.3333, 0.4931], ["Si", 0.0, 0.6667, 0.4931], ["Si", 0.0, 0.1667, 0.4931], ["C", 0.1667, 0.6667, 0.4792], ["C", 0.3333, 0.0, 0.4792], ["C", 0.1667, 0.1667, 0.4792], ["C", 0.3333, 0.5, 0.4792], ["C", 0.5, 0.8333, 0.4792], ["C", 0.5, 0.3333, 0.4792], ["C", 0.6667, 0.6667, 0.4792], ["C", 0.8333, 0.0, 0.4792], ["C", 0.6667, 0.1667, 0.4792], ["C", 0.8333, 0.5, 0.4792], ["C", 0.0, 0.8333, 0.4792], ["C", 0.0, 0.3333, 0.4792], ["Si", 0.1667, 0.6667, 0.4376], ["Si", 0.3333, 0.0, 0.4376], ["Si", 0.1667, 0.1667, 0.4376], ["Si", 0.3333, 0.5, 0.4376], ["Si", 0.5, 0.8333, 0.4376], ["Si", 0.5, 0.3333, 0.4376], ["Si", 0.6667, 0.6667, 0.4376], ["Si", 0.8333, 0.0, 0.4376], ["Si", 0.6667, 0.1667, 0.4376], ["Si", 0.8333, 0.5, 0.4376], ["Si", 0.0, 0.8333, 0.4376], ["Si", 0.0, 0.3333, 0.4376], ["C", 1.0, 0.5, 0.4238], ["C", 0.1667, 0.8333, 0.4238], ["C", 0.0, 0.0, 0.4238], ["C", 0.1667, 0.3333, 0.4238], ["C", 0.3333, 0.6667, 0.4238], ["C", 0.3333, 0.1667, 0.4238], ["C", 0.5, 0.5, 0.4238], ["C", 0.6667, 0.8333, 0.4238], ["C", 0.5, 1.0, 0.4238], ["C", 0.6667, 0.3333, 0.4238], ["C", 0.8333, 0.6667, 0.4238], ["C", 0.8333, 0.1667, 0.4238], ["Si", 1.0, 0.5, 0.3821], ["Si", 0.1667, 0.8333, 0.3821], ["Si", 0.0, 0.0, 0.3821], ["Si", 0.1667, 0.3333, 0.3821], ["Si", 0.3333, 0.6667, 0.3821], ["Si", 0.3333, 0.1667, 0.3821], ["Si", 0.5, 0.5, 0.3821], ["Si", 0.6667, 0.8333, 0.3821], ["Si", 0.5, 1.0, 0.3821], ["Si", 0.6667, 0.3333, 0.3821], ["Si", 0.8333, 0.6667, 0.3821], ["Si", 0.8333, 0.1667, 0.3821], ["C", 0.1667, 0.6667, 0.3682], ["C", 0.3333, 0.0, 0.3682], ["C", 0.1667, 0.1667, 0.3682], ["C", 0.3333, 0.5, 0.3682], ["C", 0.5, 0.8333, 0.3682], ["C", 0.5, 0.3333, 0.3682], ["C", 0.6667, 0.6667, 0.3682], ["C", 0.8333, 0.0, 0.3682], ["C", 0.6667, 0.1667, 0.3682], ["C", 0.8333, 0.5, 0.3682], ["C", 0.0, 0.8333, 0.3682], ["C", 0.0, 0.3333, 0.3682], ["H", 0.1667, 0.6667, 0.3446], ["H", 0.3333, 0.0, 0.3446], ["H", 0.1667, 0.1667, 0.3446], ["H", 0.3333, 0.5, 0.3446], ["H", 0.5, 0.8333, 0.3446], ["H", 0.5, 0.3333, 0.3446], ["H", 0.6667, 0.6667, 0.3446], ["H", 0.8333, 0.0, 0.3446], ["H", 0.6667, 0.1667, 0.3446], ["H", 0.8333, 0.5, 0.3446], ["H", 0.0, 0.8333, 0.3446], ["H", 0.0, 0.3333, 0.3446], ["Si", 0.0006, 0.5015, 0.9996], ["Si", 0.1686, 0.8379, 0.0005], ["Si", 0.9996, 0.0032, 0.0003], ["Si", 0.1673, 0.3365, 0.9986], ["Si", 0.3336, 0.6672, 0.0005], ["Si", 0.3349, 0.1717, 0.9984], ["Si", 0.5003, 0.5015, 0.9976], ["Si", 0.6647, 0.8327, 1.0], ["Si", 0.4989, 0.0018, 0.9995], ["Si", 0.6671, 0.3351, 0.999], ["Si", 0.8342, 0.6692, 0.0015], ["Si", 0.8315, 0.168, 0.9998], ["C", 0.1677, 0.6688, 0.0133], ["C", 0.3337, 0.0037, 0.0137], ["C", 0.1661, 0.1699, 0.0136], ["C", 0.3334, 0.5015, 0.0132], ["C", 0.4987, 0.8327, 0.0138], ["C", 0.5014, 0.3367, 0.0128], ["C", 0.6663, 0.6671, 0.0134], ["C", 0.8315, 0.0006, 0.0137], ["C", 0.6658, 0.1678, 0.0138], ["C", 0.8349, 0.5026, 0.0138], ["C", 0.001, 0.8364, 0.0143], ["C", 1.0, 0.3349, 0.0133], ["Si", 0.1671, 0.667, 0.0555], ["Si", 0.3336, 0.0011, 0.0552], ["Si", 0.1666, 0.1675, 0.0551], ["Si", 0.3333, 0.5, 0.0551], ["Si", 0.4997, 0.8329, 0.0555], ["Si", 0.5001, 0.3339, 0.0547], ["Si", 0.6661, 0.6663, 0.0553], ["Si", 0.833, 0.0003, 0.0554], ["Si", 0.6664, 0.1668, 0.0553], ["Si", 0.8335, 0.5001, 0.0555], ["Si", 0.0006, 0.8343, 0.0558], ["Si", 1.0, 0.3334, 0.0552], ["C", 0.1667, 0.5, 0.0693], ["C", 0.3333, 0.8333, 0.0693], ["C", 0.1667, 1.0, 0.0693], ["C", 0.3333, 0.3333, 0.0693], ["C", 0.5, 0.6667, 0.0693], ["C", 0.5, 0.1667, 0.0693], ["C", 0.6667, 0.5, 0.0693], ["C", 0.8333, 0.8333, 0.0693], ["C", 0.6667, 1.0, 0.0693], ["C", 0.8333, 0.3333, 0.0693], ["C", 0.0, 0.6667, 0.0693], ["C", 0.0, 0.1667, 0.0693], ["Si", 0.1667, 0.5, 0.111], ["Si", 0.3333, 0.8333, 0.111], ["Si", 0.1667, 1.0, 0.111], ["Si", 0.3333, 0.3333, 0.111], ["Si", 0.5, 0.6667, 0.111], ["Si", 0.5, 0.1667, 0.111], ["Si", 0.6667, 0.5, 0.111], ["Si", 0.8333, 0.8333, 0.111], ["Si", 0.6667, 1.0, 0.111], ["Si", 0.8333, 0.3333, 0.111], ["Si", 0.0, 0.6667, 0.111], ["Si", 0.0, 0.1667, 0.111], ["C", 0.1667, 0.6667, 0.1249], ["C", 0.3333, 0.0, 0.1249], ["C", 0.1667, 0.1667, 0.1249], ["C", 0.3333, 0.5, 0.1249], ["C", 0.5, 0.8333, 0.1249], ["C", 0.5, 0.3333, 0.1249], ["C", 0.6667, 0.6667, 0.1249], ["C", 0.8333, 0.0, 0.1249], ["C", 0.6667, 0.1667, 0.1249], ["C", 0.8333, 0.5, 0.1249], ["C", 0.0, 0.8333, 0.1249], ["C", 0.0, 0.3333, 0.1249], ["Si", 0.1667, 0.6667, 0.1665], ["Si", 0.3333, 0.0, 0.1665], ["Si", 0.1667, 0.1667, 0.1665], ["Si", 0.3333, 0.5, 0.1665], ["Si", 0.5, 0.8333, 0.1665], ["Si", 0.5, 0.3333, 0.1665], ["Si", 0.6667, 0.6667, 0.1665], ["Si", 0.8333, 0.0, 0.1665], ["Si", 0.6667, 0.1667, 0.1665], ["Si", 0.8333, 0.5, 0.1665], ["Si", 0.0, 0.8333, 0.1665], ["Si", 0.0, 0.3333, 0.1665], ["C", 1.0, 0.5, 0.1803], ["C", 0.1667, 0.8333, 0.1803], ["C", 0.0, 0.0, 0.1803], ["C", 0.1667, 0.3333, 0.1803], ["C", 0.3333, 0.6667, 0.1803], ["C", 0.3333, 0.1667, 0.1803], ["C", 0.5, 0.5, 0.1803], ["C", 0.6667, 0.8333, 0.1803], ["C", 0.5, 1.0, 0.1803], ["C", 0.6667, 0.3333, 0.1803], ["C", 0.8333, 0.6667, 0.1803], ["C", 0.8333, 0.1667, 0.1803], ["Si", 1.0, 0.5, 0.222], ["Si", 0.1667, 0.8333, 0.222], ["Si", 0.0, 0.0, 0.222], ["Si", 0.1667, 0.3333, 0.222], ["Si", 0.3333, 0.6667, 0.222], ["Si", 0.3333, 0.1667, 0.222], ["Si", 0.5, 0.5, 0.222], ["Si", 0.6667, 0.8333, 0.222], ["Si", 0.5, 1.0, 0.222], ["Si", 0.6667, 0.3333, 0.222], ["Si", 0.8333, 0.6667, 0.222], ["Si", 0.8333, 0.1667, 0.222], ["C", 0.1667, 0.6667, 0.2359], ["C", 0.3333, 0.0, 0.2359], ["C", 0.1667, 0.1667, 0.2359], ["C", 0.3333, 0.5, 0.2359], ["C", 0.5, 0.8333, 0.2359], ["C", 0.5, 0.3333, 0.2359], ["C", 0.6667, 0.6667, 0.2359], ["C", 0.8333, 0.0, 0.2359], ["C", 0.6667, 0.1667, 0.2359], ["C", 0.8333, 0.5, 0.2359], ["C", 0.0, 0.8333, 0.2359], ["C", 0.0, 0.3333, 0.2359], ["H", 0.1667, 0.6667, 0.2595], ["H", 0.3333, 0.0, 0.2595], ["H", 0.1667, 0.1667, 0.2595], ["H", 0.3333, 0.5, 0.2595], ["H", 0.5, 0.8333, 0.2595], ["H", 0.5, 0.3333, 0.2595], ["H", 0.6667, 0.6667, 0.2595], ["H", 0.8333, 0.0, 0.2595], ["H", 0.6667, 0.1667, 0.2595], ["H", 0.8333, 0.5, 0.2595], ["H", 0.0, 0.8333, 0.2595], ["H", 0.0, 0.3333, 0.2595], ["Al", 0.184, 0.7872, 0.7785], ["Al", 0.6462, 0.7384, 0.7614], ["N", 0.2906, 0.9608, 0.8033], ["Al", 0.4617, 0.312, 0.879], ["Al", 0.8342, 0.636, 0.7804], ["N", 0.8655, 0.5787, 0.7424], ["N", 0.3808, 0.5175, 0.8437], ["Al", 0.3321, 0.8453, 0.7222], ["N", 0.6547, 0.2978, 0.762], ["O", 0.8494, 0.6659, 0.6413], ["N", 0.4972, 0.9859, 0.9625], ["O", 0.0107, 0.3094, 0.8518], ["Al", 0.9974, 0.67, 0.9472], ["N", 0.8163, 0.0554, 0.8078], ["N", 0.9684, 0.3451, 0.7385], ["Al", 0.8459, 0.2319, 0.7093], ["Al", 0.2737, 0.3345, 0.8236], ["Al", 0.9967, 0.8217, 0.6637], ["Al", 0.1362, 0.6808, 0.8869], ["N", 0.4091, 0.3821, 0.7939], ["N", 0.468, 0.9817, 0.7492], ["Al", 0.9475, 0.2562, 0.8166], ["Al", 0.5548, 0.5608, 0.8183], ["N", 0.1658, 0.1449, 0.7006], ["O", 0.6677, 0.862, 0.6428], ["O", 0.0311, 0.9707, 0.8121], ["Al", 0.6694, 0.6765, 0.8832], ["O", 0.6629, 0.3351, 0.6411], ["Al", 0.3083, 0.3181, 0.7174], ["Al", 0.7863, 0.5863, 0.8434], ["Al", 0.651, 0.0151, 0.8332], ["Al", 0.472, 0.0488, 0.7882], ["N", 0.7335, 0.7296, 0.8426], ["Al", 0.8645, 0.4107, 0.759], ["N", 0.6581, 0.489, 0.8774], ["Al", 0.8658, 0.9337, 0.8349], ["N", 0.5032, 0.6734, 0.9009], ["Al", 0.3941, 0.6772, 0.8231], ["N", 0.271, 0.1998, 0.8499], ["N", 0.5053, 0.0121, 0.6442], ["N", 0.4061, 0.2315, 0.734], ["Al", 0.8312, 0.0008, 0.894], ["Al", 0.5086, 0.3821, 0.6628], ["Al", 0.0008, 0.172, 0.9457], ["Al", 0.3082, 0.4974, 0.6622], ["Al", 0.5995, 0.9629, 0.7226], ["Al", 0.1895, 0.0147, 0.8331], ["N", 0.0026, 0.5059, 0.9607], ["N", 0.665, 0.8308, 0.9611], ["Al", 0.3352, 0.8449, 0.9458], ["O", 0.0015, 0.9877, 0.8657], ["Al", 0.3007, 0.8478, 0.8339], ["O", 0.7627, 0.9931, 0.8593], ["Al", 0.3177, 0.99, 0.8909], ["Al", 0.8472, 0.5082, 0.6642], ["N", 0.8447, 0.3472, 0.9062], ["Al", 0.2432, 0.0486, 0.7227], ["N", 0.1581, 0.3292, 0.6432], ["N", 0.3448, 0.1829, 0.6455], ["N", 0.1279, 0.8988, 0.7494], ["N", 0.2889, 0.9477, 0.6966], ["N", 0.7041, 0.904, 0.7411], ["O", 0.8584, 0.3561, 0.681], ["N", 0.5077, 0.6776, 0.791], ["Al", 0.1501, 0.6578, 0.6604], ["Al", 0.8358, 0.4954, 0.89], ["Al", 0.004, 0.8511, 0.8898], ["N", 0.2255, 0.6746, 0.8118], ["N", 0.645, 0.1381, 0.7031], ["O", 0.9433, 0.8497, 0.7], ["O", 0.6579, 0.9772, 0.9092], ["N", 0.0009, 0.5065, 0.6391], ["Al", 0.992, 0.3346, 0.889], ["N", 0.1681, 0.5169, 0.8997], ["Al", 0.0272, 0.5645, 0.8193], ["N", 0.1864, 0.8743, 0.8614], ["N", 0.2516, 0.4231, 0.7413], ["Al", 0.0862, 0.282, 0.7607], ["Al", 0.7015, 0.5348, 0.7223], ["N", 0.8281, 0.1753, 0.6395], ["Al", 0.7064, 0.3242, 0.8048], ["O", 0.0049, 0.6604, 0.6847], ["N", 0.3263, 0.3396, 0.9022], ["O", 0.6769, 0.4737, 0.6856], ["Al", 0.1597, 0.5004, 0.9416], ["Al", 0.1702, 0.0099, 0.9484], ["Al", 0.824, 0.3319, 0.9448], ["O", 0.8291, 0.7989, 0.7751], ["N", 0.9038, 0.3916, 0.7989], ["N", 0.0022, 0.0859, 0.7541], ["N", 0.9863, 0.6814, 0.9081], ["O", 0.328, 0.667, 0.9601], ["O", 0.6871, 0.3422, 0.9637], ["Al", 0.8301, 0.8307, 0.9463], ["Al", 0.1649, 0.1658, 0.6606], ["O", 0.0054, 0.6939, 0.7953], ["Al", 0.973, 0.0267, 0.7139], ["N", 0.7011, 0.5018, 0.8073], ["O", 0.8504, 0.6866, 0.9641], ["O", 0.4916, 0.5032, 0.6383], ["N", 0.5747, 0.5484, 0.7459], ["Al", 0.336, 0.5082, 0.8852], ["N", 0.1672, 0.8362, 0.6424], ["Al", 0.3442, 0.3382, 0.9431], ["Al", 0.6778, 0.1826, 0.6619], ["O", 0.1677, 0.513, 0.6855], ["O", 0.1657, 0.0091, 0.909], ["N", 0.8894, 0.1066, 0.6915], ["O", 0.4652, 0.1568, 0.8879], ["N", 0.3375, 0.6732, 0.6436], ["N", 0.1804, 0.685, 0.7387], ["Al", 0.1548, 0.1669, 0.8849], ["N", 0.33, 0.8333, 0.9059], ["Al", 0.8435, 0.0225, 0.6563], ["N", 0.9468, 0.569, 0.8548], ["O", 0.393, 0.4251, 0.6859], ["O", 0.4695, 0.8241, 0.6982], ["Al", 0.5409, 0.1691, 0.7324], ["N", 0.1662, 0.8371, 0.9615], ["N", 0.8242, 0.8256, 0.9064], ["N", 0.9978, 0.9938, 0.6434], ["Al", 0.5127, 0.6663, 0.9421], ["Al", 0.495, 0.8405, 0.6594], ["Al", 0.8211, 0.0132, 0.7701], ["Al", 0.1482, 0.5081, 0.7259], ["N", 0.4721, 0.8521, 0.8466], ["N", 0.3222, 0.1739, 0.9612], ["Al", 0.0256, 0.946, 0.7742], ["Al", 0.5176, 0.3589, 0.7662], ["Al", 0.4973, 0.8423, 0.8886], ["Al", 0.3305, 0.0022, 0.6591], ["Al", 0.0314, 0.7342, 0.7241], ["O", 0.1183, 0.3026, 0.7994], ["N", 0.8312, 0.1668, 0.9608], ["N", 0.9954, 0.0001, 0.9611], ["N", 0.1658, 0.3418, 0.9594], ["Al", 0.9932, 0.3432, 0.6572], ["N", 0.4887, 0.506, 0.9602], ["Al", 0.6602, 0.0016, 0.9473], ["N", 0.9977, 0.171, 0.9056], ["N", 0.6016, 0.1418, 0.8174], ["Al", 0.3998, 0.5118, 0.7682]]}, "structure_after_r2scan": {"lattice_angstrom": [[9.228, 5.328, 0.0], [-9.228, 5.328, 0.0], [0.0, 0.0, 45.366]], "sites_fractional": [["Si", 0.0006, 0.5006, 0.6024], ["Si", 0.1656, 0.8318, 0.6045], ["Si", 0.0006, 0.996, 0.6047], ["Si", 0.1639, 0.3295, 0.6045], ["Si", 0.3321, 0.6656, 0.6048], ["Si", 0.3368, 0.1694, 0.6061], ["Si", 0.4987, 0.5011, 0.6029], ["Si", 0.6666, 0.8359, 0.6045], ["Si", 0.5007, 0.0016, 0.6051], ["Si", 0.6667, 0.3326, 0.6031], ["Si", 0.8352, 0.6649, 0.6046], ["Si", 0.8323, 0.1681, 0.6025], ["C", 0.1686, 0.6679, 0.5897], ["C", 0.334, 0.0013, 0.5912], ["C", 0.1678, 0.1648, 0.5911], ["C", 0.3312, 0.499, 0.5903], ["C", 0.4998, 0.8335, 0.5911], ["C", 0.5009, 0.3344, 0.5905], ["C", 0.6683, 0.669, 0.5916], ["C", 0.8339, 0.9991, 0.5904], ["C", 0.6645, 0.1663, 0.5897], ["C", 0.8314, 0.4989, 0.5897], ["C", 0.9991, 0.8309, 0.5902], ["C", 0.0007, 0.3329, 0.5892], ["Si", 0.1675, 0.6672, 0.5485], ["Si", 0.3334, 0.0005, 0.5492], ["Si", 0.167, 0.1661, 0.5491], ["Si", 0.3321, 0.4997, 0.5486], ["Si", 0.4997, 0.8334, 0.5489], ["Si", 0.4997, 0.3328, 0.5486], ["Si", 0.6675, 0.6677, 0.5489], ["Si", 0.8335, 0.9995, 0.5486], ["Si", 0.6658, 0.1665, 0.5483], ["Si", 0.8327, 0.4998, 0.5483], ["Si", 0.9999, 0.8329, 0.5487], ["Si", 0.0005, 0.3332, 0.5482], ["C", 0.1667, 0.5, 0.5348], ["C", 0.3333, 0.8333, 0.5348], ["C", 0.1667, 1.0, 0.5348], ["C", 0.3333, 0.3333, 0.5348], ["C", 0.5, 0.6667, 0.5348], ["C", 0.5, 0.1667, 0.5348], ["C", 0.6667, 0.5, 0.5348], ["C", 0.8333, 0.8333, 0.5348], ["C", 0.6667, 1.0, 0.5348], ["C", 0.8333, 0.3333, 0.5348], ["C", 0.0, 0.6667, 0.5348], ["C", 0.0, 0.1667, 0.5348], ["Si", 0.1667, 0.5, 0.4931], ["Si", 0.3333, 0.8333, 0.4931], ["Si", 0.1667, 1.0, 0.4931], ["Si", 0.3333, 0.3333, 0.4931], ["Si", 0.5, 0.6667, 0.4931], ["Si", 0.5, 0.1667, 0.4931], ["Si", 0.6667, 0.5, 0.4931], ["Si", 0.8333, 0.8333, 0.4931], ["Si", 0.6667, 1.0, 0.4931], ["Si", 0.8333, 0.3333, 0.4931], ["Si", 0.0, 0.6667, 0.4931], ["Si", 0.0, 0.1667, 0.4931], ["C", 0.1667, 0.6667, 0.4792], ["C", 0.3333, 0.0, 0.4792], ["C", 0.1667, 0.1667, 0.4792], ["C", 0.3333, 0.5, 0.4792], ["C", 0.5, 0.8333, 0.4792], ["C", 0.5, 0.3333, 0.4792], ["C", 0.6667, 0.6667, 0.4792], ["C", 0.8333, 0.0, 0.4792], ["C", 0.6667, 0.1667, 0.4792], ["C", 0.8333, 0.5, 0.4792], ["C", 0.0, 0.8333, 0.4792], ["C", 0.0, 0.3333, 0.4792], ["Si", 0.1667, 0.6667, 0.4376], ["Si", 0.3333, 0.0, 0.4376], ["Si", 0.1667, 0.1667, 0.4376], ["Si", 0.3333, 0.5, 0.4376], ["Si", 0.5, 0.8333, 0.4376], ["Si", 0.5, 0.3333, 0.4376], ["Si", 0.6667, 0.6667, 0.4376], ["Si", 0.8333, 0.0, 0.4376], ["Si", 0.6667, 0.1667, 0.4376], ["Si", 0.8333, 0.5, 0.4376], ["Si", 0.0, 0.8333, 0.4376], ["Si", 0.0, 0.3333, 0.4376], ["C", 1.0, 0.5, 0.4238], ["C", 0.1667, 0.8333, 0.4238], ["C", 0.0, 0.0, 0.4238], ["C", 0.1667, 0.3333, 0.4238], ["C", 0.3333, 0.6667, 0.4238], ["C", 0.3333, 0.1667, 0.4238], ["C", 0.5, 0.5, 0.4238], ["C", 0.6667, 0.8333, 0.4238], ["C", 0.5, 1.0, 0.4238], ["C", 0.6667, 0.3333, 0.4238], ["C", 0.8333, 0.6667, 0.4238], ["C", 0.8333, 0.1667, 0.4238], ["Si", 1.0, 0.5, 0.3821], ["Si", 0.1667, 0.8333, 0.3821], ["Si", 0.0, 0.0, 0.3821], ["Si", 0.1667, 0.3333, 0.3821], ["Si", 0.3333, 0.6667, 0.3821], ["Si", 0.3333, 0.1667, 0.3821], ["Si", 0.5, 0.5, 0.3821], ["Si", 0.6667, 0.8333, 0.3821], ["Si", 0.5, 1.0, 0.3821], ["Si", 0.6667, 0.3333, 0.3821], ["Si", 0.8333, 0.6667, 0.3821], ["Si", 0.8333, 0.1667, 0.3821], ["C", 0.1667, 0.6667, 0.3682], ["C", 0.3333, 0.0, 0.3682], ["C", 0.1667, 0.1667, 0.3682], ["C", 0.3333, 0.5, 0.3682], ["C", 0.5, 0.8333, 0.3682], ["C", 0.5, 0.3333, 0.3682], ["C", 0.6667, 0.6667, 0.3682], ["C", 0.8333, 0.0, 0.3682], ["C", 0.6667, 0.1667, 0.3682], ["C", 0.8333, 0.5, 0.3682], ["C", 0.0, 0.8333, 0.3682], ["C", 0.0, 0.3333, 0.3682], ["H", 0.1667, 0.6667, 0.3446], ["H", 0.3333, 0.0, 0.3446], ["H", 0.1667, 0.1667, 0.3446], ["H", 0.3333, 0.5, 0.3446], ["H", 0.5, 0.8333, 0.3446], ["H", 0.5, 0.3333, 0.3446], ["H", 0.6667, 0.6667, 0.3446], ["H", 0.8333, 0.0, 0.3446], ["H", 0.6667, 0.1667, 0.3446], ["H", 0.8333, 0.5, 0.3446], ["H", 0.0, 0.8333, 0.3446], ["H", 0.0, 0.3333, 0.3446], ["Si", 0.0001, 0.4991, 0.9999], ["Si", 0.1682, 0.8353, 0.0007], ["Si", 0.9992, 0.0005, 0.0005], ["Si", 0.1663, 0.3341, 0.9989], ["Si", 0.3331, 0.6649, 0.0006], ["Si", 0.3341, 0.1691, 0.9986], ["Si", 0.4994, 0.4989, 0.9978], ["Si", 0.6642, 0.8302, 0.0002], ["Si", 0.4985, 0.9994, 0.9996], ["Si", 0.667, 0.333, 0.9993], ["Si", 0.8338, 0.6666, 0.0018], ["Si", 0.8306, 0.1653, 0.0001], ["C", 0.1674, 0.6666, 0.0135], ["C", 0.3334, 0.0016, 0.0138], ["C", 0.1658, 0.1679, 0.0137], ["C", 0.3327, 0.4994, 0.0133], ["C", 0.4984, 0.8307, 0.014], ["C", 0.501, 0.3344, 0.0129], ["C", 0.6659, 0.6649, 0.0135], ["C", 0.8312, 0.9985, 0.0138], ["C", 0.6654, 0.1658, 0.014], ["C", 0.8345, 0.5007, 0.0139], ["C", 0.0007, 0.8341, 0.0144], ["C", 0.9992, 0.3326, 0.0134], ["Si", 0.167, 0.6666, 0.0555], ["Si", 0.3336, 0.0008, 0.0552], ["Si", 0.1664, 0.1672, 0.0551], ["Si", 0.3331, 0.4996, 0.0551], ["Si", 0.4996, 0.8325, 0.0555], ["Si", 0.5001, 0.3335, 0.0547], ["Si", 0.666, 0.6658, 0.0553], ["Si", 0.8329, 0.9998, 0.0554], ["Si", 0.6661, 0.1664, 0.0553], ["Si", 0.8334, 0.4999, 0.0555], ["Si", 0.0005, 0.834, 0.0558], ["Si", 0.9998, 0.333, 0.0552], ["C", 0.1667, 0.5, 0.0693], ["C", 0.3333, 0.8333, 0.0693], ["C", 0.1667, 1.0, 0.0693], ["C", 0.3333, 0.3333, 0.0693], ["C", 0.5, 0.6667, 0.0693], ["C", 0.5, 0.1667, 0.0693], ["C", 0.6667, 0.5, 0.0693], ["C", 0.8333, 0.8333, 0.0693], ["C", 0.6667, 1.0, 0.0693], ["C", 0.8333, 0.3333, 0.0693], ["C", 0.0, 0.6667, 0.0693], ["C", 0.0, 0.1667, 0.0693], ["Si", 0.1667, 0.5, 0.111], ["Si", 0.3333, 0.8333, 0.111], ["Si", 0.1667, 1.0, 0.111], ["Si", 0.3333, 0.3333, 0.111], ["Si", 0.5, 0.6667, 0.111], ["Si", 0.5, 0.1667, 0.111], ["Si", 0.6667, 0.5, 0.111], ["Si", 0.8333, 0.8333, 0.111], ["Si", 0.6667, 1.0, 0.111], ["Si", 0.8333, 0.3333, 0.111], ["Si", 0.0, 0.6667, 0.111], ["Si", 0.0, 0.1667, 0.111], ["C", 0.1667, 0.6667, 0.1249], ["C", 0.3333, 0.0, 0.1249], ["C", 0.1667, 0.1667, 0.1249], ["C", 0.3333, 0.5, 0.1249], ["C", 0.5, 0.8333, 0.1249], ["C", 0.5, 0.3333, 0.1249], ["C", 0.6667, 0.6667, 0.1249], ["C", 0.8333, 0.0, 0.1249], ["C", 0.6667, 0.1667, 0.1249], ["C", 0.8333, 0.5, 0.1249], ["C", 0.0, 0.8333, 0.1249], ["C", 0.0, 0.3333, 0.1249], ["Si", 0.1667, 0.6667, 0.1665], ["Si", 0.3333, 0.0, 0.1665], ["Si", 0.1667, 0.1667, 0.1665], ["Si", 0.3333, 0.5, 0.1665], ["Si", 0.5, 0.8333, 0.1665], ["Si", 0.5, 0.3333, 0.1665], ["Si", 0.6667, 0.6667, 0.1665], ["Si", 0.8333, 0.0, 0.1665], ["Si", 0.6667, 0.1667, 0.1665], ["Si", 0.8333, 0.5, 0.1665], ["Si", 0.0, 0.8333, 0.1665], ["Si", 0.0, 0.3333, 0.1665], ["C", 1.0, 0.5, 0.1803], ["C", 0.1667, 0.8333, 0.1803], ["C", 0.0, 0.0, 0.1803], ["C", 0.1667, 0.3333, 0.1803], ["C", 0.3333, 0.6667, 0.1803], ["C", 0.3333, 0.1667, 0.1803], ["C", 0.5, 0.5, 0.1803], ["C", 0.6667, 0.8333, 0.1803], ["C", 0.5, 1.0, 0.1803], ["C", 0.6667, 0.3333, 0.1803], ["C", 0.8333, 0.6667, 0.1803], ["C", 0.8333, 0.1667, 0.1803], ["Si", 1.0, 0.5, 0.222], ["Si", 0.1667, 0.8333, 0.222], ["Si", 0.0, 0.0, 0.222], ["Si", 0.1667, 0.3333, 0.222], ["Si", 0.3333, 0.6667, 0.222], ["Si", 0.3333, 0.1667, 0.222], ["Si", 0.5, 0.5, 0.222], ["Si", 0.6667, 0.8333, 0.222], ["Si", 0.5, 1.0, 0.222], ["Si", 0.6667, 0.3333, 0.222], ["Si", 0.8333, 0.6667, 0.222], ["Si", 0.8333, 0.1667, 0.222], ["C", 0.1667, 0.6667, 0.2359], ["C", 0.3333, 0.0, 0.2359], ["C", 0.1667, 0.1667, 0.2359], ["C", 0.3333, 0.5, 0.2359], ["C", 0.5, 0.8333, 0.2359], ["C", 0.5, 0.3333, 0.2359], ["C", 0.6667, 0.6667, 0.2359], ["C", 0.8333, 0.0, 0.2359], ["C", 0.6667, 0.1667, 0.2359], ["C", 0.8333, 0.5, 0.2359], ["C", 0.0, 0.8333, 0.2359], ["C", 0.0, 0.3333, 0.2359], ["H", 0.1667, 0.6667, 0.2595], ["H", 0.3333, 0.0, 0.2595], ["H", 0.1667, 0.1667, 0.2595], ["H", 0.3333, 0.5, 0.2595], ["H", 0.5, 0.8333, 0.2595], ["H", 0.5, 0.3333, 0.2595], ["H", 0.6667, 0.6667, 0.2595], ["H", 0.8333, 0.0, 0.2595], ["H", 0.6667, 0.1667, 0.2595], ["H", 0.8333, 0.5, 0.2595], ["H", 0.0, 0.8333, 0.2595], ["H", 0.0, 0.3333, 0.2595], ["Al", 0.182, 0.7718, 0.7787], ["Al", 0.6404, 0.7224, 0.7615], ["N", 0.288, 0.9463, 0.8032], ["Al", 0.4605, 0.3018, 0.8797], ["Al", 0.8303, 0.6213, 0.7808], ["N", 0.8611, 0.5623, 0.7427], ["N", 0.3791, 0.5031, 0.8438], ["Al", 0.3308, 0.8319, 0.7224], ["N", 0.6493, 0.2819, 0.7626], ["O", 0.8476, 0.6585, 0.6413], ["N", 0.4966, 0.982, 0.9626], ["O", 0.0042, 0.2957, 0.852], ["Al", 0.997, 0.6656, 0.9473], ["N", 0.8133, 0.0401, 0.8081], ["N", 0.965, 0.3297, 0.739], ["Al", 0.843, 0.2206, 0.7094], ["Al", 0.2726, 0.32, 0.8238], ["Al", 0.9928, 0.8128, 0.6637], ["Al", 0.1319, 0.6707, 0.8861], ["N", 0.407, 0.3663, 0.7941], ["N", 0.4663, 0.9674, 0.7494], ["Al", 0.9437, 0.2417, 0.8168], ["Al", 0.5526, 0.5453, 0.8185], ["N", 0.1608, 0.1305, 0.7004], ["O", 0.6662, 0.8563, 0.6425], ["O", 0.0285, 0.9553, 0.8124], ["Al", 0.6672, 0.6658, 0.8834], ["O", 0.6644, 0.3297, 0.641], ["Al", 0.3035, 0.3024, 0.7175], ["Al", 0.7837, 0.573, 0.8439], ["Al", 0.6473, 0.9997, 0.8331], ["Al", 0.4703, 0.0364, 0.7882], ["N", 0.7319, 0.7163, 0.8431], ["Al", 0.8592, 0.3939, 0.7594], ["N", 0.6563, 0.4784, 0.8783], ["Al", 0.8629, 0.9197, 0.8351], ["N", 0.5009, 0.6633, 0.901], ["Al", 0.3898, 0.6616, 0.8232], ["N", 0.2698, 0.1865, 0.8503], ["N", 0.504, 0.0051, 0.6443], ["N", 0.4008, 0.215, 0.7339], ["Al", 0.83, 0.991, 0.8937], ["Al", 0.5052, 0.3739, 0.663], ["Al", 0.9996, 0.1671, 0.9459], ["Al", 0.3072, 0.4895, 0.6624], ["Al", 0.599, 0.951, 0.7228], ["Al", 0.1885, 0.0019, 0.8329], ["N", 0.0021, 0.5022, 0.961], ["N", 0.6645, 0.8274, 0.9614], ["Al", 0.3351, 0.8405, 0.9459], ["O", 0.9971, 0.9768, 0.8662], ["Al", 0.2984, 0.8346, 0.8337], ["O", 0.7575, 0.9782, 0.8594], ["Al", 0.316, 0.9797, 0.8908], ["Al", 0.8449, 0.4991, 0.6643], ["N", 0.844, 0.3383, 0.9067], ["Al", 0.2379, 0.0325, 0.7223], ["N", 0.157, 0.3223, 0.6432], ["N", 0.3443, 0.1761, 0.6457], ["N", 0.1244, 0.8823, 0.749], ["N", 0.2872, 0.9334, 0.6965], ["N", 0.7001, 0.8892, 0.7418], ["O", 0.8568, 0.3467, 0.6813], ["N", 0.504, 0.6613, 0.7914], ["Al", 0.1487, 0.6525, 0.6608], ["Al", 0.8343, 0.4863, 0.8907], ["Al", 0.0009, 0.8413, 0.8899], ["N", 0.2217, 0.6606, 0.8119], ["N", 0.642, 0.1268, 0.7032], ["O", 0.9347, 0.837, 0.6993], ["O", 0.6557, 0.9677, 0.9093], ["N", 0.9992, 0.501, 0.6394], ["Al", 0.9902, 0.3256, 0.889], ["N", 0.1668, 0.5083, 0.8996], ["Al", 0.0233, 0.5512, 0.8195], ["N", 0.1851, 0.8622, 0.8615], ["N", 0.2475, 0.4066, 0.7417], ["Al", 0.0815, 0.2654, 0.7611], ["Al", 0.6993, 0.5247, 0.7223], ["N", 0.8292, 0.1699, 0.6399], ["Al", 0.7018, 0.3095, 0.8052], ["O", 0.0027, 0.6511, 0.6849], ["N", 0.3239, 0.3297, 0.9024], ["O", 0.6745, 0.4652, 0.6854], ["Al", 0.1585, 0.4956, 0.9414], ["Al", 0.1697, 0.0054, 0.9482], ["Al", 0.8241, 0.3279, 0.9453], ["O", 0.8248, 0.7845, 0.7754], ["N", 0.8997, 0.377, 0.7992], ["N", 0.0001, 0.0697, 0.7543], ["N", 0.9842, 0.6733, 0.9083], ["O", 0.3265, 0.6633, 0.9606], ["O", 0.6876, 0.3384, 0.9641], ["Al", 0.829, 0.8259, 0.9466], ["Al", 0.1631, 0.1576, 0.6607], ["O", 0.0023, 0.6794, 0.795], ["Al", 0.9674, 0.0115, 0.7141], ["N", 0.6993, 0.4882, 0.808], ["O", 0.8508, 0.6832, 0.9645], ["O", 0.4884, 0.4968, 0.6388], ["N", 0.5714, 0.5335, 0.7462], ["Al", 0.3342, 0.4975, 0.8851], ["N", 0.1642, 0.8299, 0.6426], ["Al", 0.3421, 0.3332, 0.9433], ["Al", 0.677, 0.1744, 0.6621], ["O", 0.1628, 0.4999, 0.6854], ["O", 0.1641, 0.9996, 0.9089], ["N", 0.8807, 0.0902, 0.6923], ["O", 0.4636, 0.1469, 0.8891], ["N", 0.3345, 0.6661, 0.6439], ["N", 0.1791, 0.6701, 0.7388], ["Al", 0.1527, 0.156, 0.8849], ["N", 0.3289, 0.8243, 0.9062], ["Al", 0.8424, 0.0152, 0.6564], ["N", 0.946, 0.5595, 0.8554], ["O", 0.3873, 0.4123, 0.6861], ["O", 0.4699, 0.813, 0.6981], ["Al", 0.5365, 0.154, 0.7326], ["N", 0.1657, 0.8332, 0.9617], ["N", 0.8215, 0.8155, 0.9069], ["N", 0.9965, 0.988, 0.6433], ["Al", 0.5132, 0.6618, 0.942], ["Al", 0.4938, 0.8334, 0.6595], ["Al", 0.8194, 0.9927, 0.7708], ["Al", 0.1453, 0.4923, 0.7261], ["N", 0.4677, 0.8368, 0.8466], ["N", 0.3203, 0.1693, 0.9614], ["Al", 0.0248, 0.9302, 0.7744], ["Al", 0.5127, 0.3432, 0.7657], ["Al", 0.4954, 0.8319, 0.8885], ["Al", 0.3288, 0.994, 0.6593], ["Al", 0.0295, 0.7159, 0.7247], ["O", 0.1149, 0.2872, 0.7997], ["N", 0.8304, 0.1625, 0.9612], ["N", 0.9948, 0.9956, 0.9614], ["N", 0.1642, 0.3376, 0.9596], ["Al", 0.9946, 0.34, 0.6574], ["N", 0.4869, 0.5014, 0.9604], ["Al", 0.6591, 0.9981, 0.947], ["N", 0.9963, 0.162, 0.9058], ["N", 0.5981, 0.1267, 0.8178], ["Al", 0.3954, 0.4952, 0.7687]]}, "definitions": "The barrier for holes is the channel's valence edge less the insulator's, and that for electrons is the insulator's conduction edge less the channel's. By our own rule, the glass's valence edge passes over one filled level for every 20 anions, which in oxides usually puts it 0.2 to 0.7 eV under the highest, and with nitrogen can put it further. Its conduction edge passes over up to as many empty levels that are spread over fewer than ten atoms.", "run_times": ["r²SCAN and HSE06 on the channel's crystal (8 atoms): 8 s on 16 vCPUs (Intel Xeon).", "melt, quench and vibrations of the glass with PET-MAD, 6 runs (135 atoms): 2,981 to 3,969 s each on 4 vCPUs (AMD EPYC).", "r²SCAN relaxation of the glass in the DFT code, 6 runs (135 atoms): 101 to 313 s each on 16 vCPUs (AMD EPYC, Intel Xeon).", "levels of the glass in the DFT code, once with HSE06 and twice with dielectric-dependent PBE0, 6 runs (135 atoms): 125 to 267 s each on 16 vCPUs (AMD EPYC).", "melt and quench of the insulator on the channel with PET-MAD, 10 runs (310 atoms): 708 to 1,739 s each on 16 vCPUs (AMD EPYC, Intel Xeon).", "r²SCAN relaxation of the stack in the DFT code, 10 runs (406 atoms): 131 to 366 s each on 16 vCPUs (AMD EPYC, Intel Xeon)."]}